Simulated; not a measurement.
{"formula": "SrGa", "space_group": "Cmcm", "property": "Bader charges", "method": {"name": "r²SCAN, with Bader's analysis of the density", "program": "our DFT code", "known_error": "In our tests on over 100 crystals, our DFT code's and VASP's mean charges of an element differed by 0.01 e in the median, and by about 0.3 e at most, in perchlorates, where our DFT code's match a calculation with all the electrons."}, "notes": ["A Bader charge is not an oxidation state: in a salt it's usually smaller, and in an alloy it also counts how the atoms share the space.", "Our own script averages the atoms' charges, and gives any maximum of the density on a bond between two like atoms of a non-metal or metalloid to those atoms.", "Electrons between the atoms, as in an electride, count as an atom's unless the density has a maximum there."], "caution": "The crystal's structure or ground state is in some doubt; see the notes after the results.", "values": {"mean_charges_e": {"Sr": 1.29, "Ga": -1.29}, "mean_basin_volumes_Å3": {"Sr": 23.8, "Ga": 39.0}}, "structure": {"cell": {"a": 4.798, "b": 14.327, "c": 7.316}, "sites": [["Sr", "4c", 0, 0.0583, 0.25], ["Sr", "4c", 0, 0.7809, 0.25], ["Ga", "8f", 0, 0.4169, 0.0753]], "relaxed_in": "r²SCAN", "starting_structure": "a calculated one from the Alexandria database"}, "ground_state": {"method": "r²SCAN", "program": "our DFT code", "energy_above_hull_meV_per_atom": 57, "magnetic_order": "none"}, "notes_on_the_results": {"notes": ["The remaining notes are on the crystal's structure and ground state.", "Another structure of this formula, one built by analogy with a form of SrIn, in space group Cmcm too but with its atoms arranged differently, lies 32 meV per atom below the crystal."]}, "run_times": {"this_property": ["Our DFT code, r²SCAN single point with Bader charges (8 atoms, 384 k-points): 56 s on 4 vCPUs (Intel Xeon)."]}}